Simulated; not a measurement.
{"formula": "La3AlGe", "space_group": "Fmmm", "property": "plasma frequency and Fermi velocity", "method": {"name": "r²SCAN", "program": "The DFT code and BoltzTraP2 26.3.1", "known_error": "In our tests on 28 metals, its plasma frequencies missed the measured ones by 13% in the median and were mostly too high, most of all in the magnets Fe and FeSn, at 1.7 and 2.6 times the measured."}, "notes": ["BoltzTraP2 interpolated the bands from 861 irreducible k-points. The sums over the Fermi surface are at 300 K, without spin–orbit coupling. The plasma frequency is Drude's, unscreened. All electrons are taken to have one mean free path λ, which isn't calculated. Correlations that make electrons heavier are left out."], "structure": {"cell": {"a": 7.276, "b": 9.444, "c": 16.678}, "sites": [["La", "8i", 0, 0, 0.1903], ["La", "16m", 0, 0.1954, 0.4051], ["Al", "8g", 0.1812, 0, 0], ["Ge", "8f", 0.25, 0.25, 0.25]], "relaxed_in": "r²SCAN", "starting_structure": "a calculated one from the Alexandria database"}, "values": {"plasma_frequency_eV": 2.31, "rms_fermi_velocity_1e5_m_per_s": 3.3, "resistivity_times_mean_free_path_1e-16_ohm_m2": 33.1, "lowest_plasma_frequency_eV": 1.53, "highest_plasma_frequency_eV": 3.04, "resistivity_times_mean_free_path_along_best_axis_1e-16_ohm_m2": 21.7, "resistivity_times_mean_free_path_along_worst_axis_1e-16_ohm_m2": 61.1}, "ground_state": {"method": "r²SCAN", "program": "dft", "energy_above_hull_meV_per_atom": 44, "magnetic_order": "none"}, "notes_on_the_results": {"notes": ["The plasma frequency is 3.04 eV along a, 2.10 along b and 1.53 along c, with a root mean square of 2.31. On their own k-mesh, these sums have 0.54 states per eV and atom at the Fermi level.", "The resistivity times λ is 21.7 × 10⁻¹⁶ Ω m² along a, 35.6 along b and 61.1 along c, with a harmonic mean of 33.1."]}, "run_times": {"this_property": ["r²SCAN single point with band energies, 7 runs (10 atoms, 189 k-points): from 10 s (bands at 56 k-points) to 37 s (bands at 861 k-points) on 16 vCPUs (AMD EPYC), summing to 2.9 min.", "BoltzTraP2, band interpolation and Boltzmann transport, 4 runs (10 atoms, 8 bands): from 3 s (56 irreducible k-points) to 5 s (861 irreducible k-points) on 4 vCPUs (Intel Xeon), summing to 14 s.", "Together these used 47 vCPU-minutes."]}}